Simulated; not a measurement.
{"molecule": "Cu(dmae)2", "what": "The cross section and rate for the ionisation of bis(2-dimethylaminoethoxo)copper by electrons, with its polarisability, in the gas", "formula": "C8H20CuN2O2", "ligands": {"dmae": "2-dimethylaminoethoxo"}, "about": "Each species is calculated as one molecule in vacuum, in its lowest form found. Molecules are chosen to fill series, and some have never been made.", "series": ["The ions of M(dmae)2, in the gas", "The ions of CuX2, in the gas"], "method": {"structure": "The lowest form found of the neutral, a doublet, from starts that the learned potential OrbMol-v2 proposed. It was relaxed in ωB97X-D3(BJ), in PySCF.", "cross_section": "The binary-encounter-Bethe (BEB) model of Kim and Rudd (Phys. Rev. A 50, 3954), a formula with no fitted constant, on the binding and kinetic energies of Hartree–Fock orbitals from PySCF 2.15.1. Those are in def2-TZVP. The level with the largest share (77%) of the orbital that ωB97X-D3(BJ)'s ion lacks is moved to ωB97M-V's vertical ionisation energy, as is any that lies above that, and the others keep Hartree–Fock's energies, which are often too deep. The rates depend strongly on those levels, so they're rougher than the peak. It's the total over all the ions that a collision gives, but leaves out excitation followed by autoionisation. Orbitals of like energies are listed together. Atoms beyond Ne have that basis uncontracted, and SBKJC core potentials, after Huo and Kim (Chem. Phys. Lett. 319, 576). Ionisation from those cores is left out.", "on_G₀W₀'s_levels": "The same sum, on ωB97X-D3(BJ)'s orbitals in that basis, with their binding energies from PySCF's G₀W₀ (density-fitted, by analytic continuation), and with no level moved. Each estimates a band of the photoelectron spectrum, without spin–orbit coupling, though beyond about 20 eV a real band often breaks up into satellites. Levels that DFT puts deeper than 40 eV only keep DFT's energies, and are marked so. A level's make-up is Löwdin's, in the free atoms' orbitals. Each spin has levels of its own, which only roughly stand for the ion's multiplets.", "dipole_and_polarisability": "ωB97M-V without its VV10 term, in PySCF, with all electrons in x2c-TZVPPall and diffuse functions. The polarisability is the electronic part alone, from the dipole in small static fields."}, "checks_against_measurements": ["On 1 measured peak cross section of a transition metal's compound, BEB on Hartree–Fock's levels is off by 0.30 Å² (2.0%), but that is too few to judge. BEB on G₀W₀'s levels is off by 9.7%.", "The rates, and the cross sections away from the peak, aren't checked.", "On 23 measured first photoelectron bands of transition metals' compounds (mostly closed shells), G₀W₀ is off by a mean of 0.25 eV (2.6%) and at most 0.7 eV, which passes the limit of 5% that was set beforehand. Their deeper levels aren't checked.", "On 16 measured polarisabilities (of hydrides, halides, three metallocenes and OsO4), ωB97M-V is off by a mean of 0.31 Å³ (3.6%), which passes the limit of 6% that was set beforehand, as do its trends. It had no case like this one, so this counts as unchecked."], "doubts": ["Some of these results are doubtful; see the notes after them."], "vertical_ionisation_energy_eV": {"ωB97M-V": 7.26, "PBE0-D3(BJ)": 6.91, "r²SCAN-D4": 6.38, "B2GP-PLYP-D3(BJ)": 6.38}, "Hartree–Fock_orbitals_[binding_eV,kinetic_eV,electrons]": [[9.6, 78.7, 1, "moved to the ionisation energy"], [9.8, 63.2, 2], [10.2, 53.7, 2], [10.5, 55.0, 2], [10.8, 59.7, 1], [11.1, 44.0, 1], [11.3, 51.2, 2], [11.4, 44.2, 1], [13.5, 39.9, 6], [13.9, 43.6, 2], [14.1, 58.5, 2], [14.2, 34.9, 1], [14.3, 31.3, 2], [14.3, 41.4, 2], [14.4, 46.7, 1], [15.0, 30.7, 3], [15.3, 39.6, 3], [15.3, 55.1, 2], [15.9, 35.0, 1], [15.9, 43.3, 2], [16.0, 51.5, 1], [16.2, 185.4, 1], [16.4, 161.9, 1], [16.9, 57.5, 1], [17.2, 72.7, 2], [17.2, 178.2, 1], [17.4, 149.6, 2], [17.7, 64.5, 1], [17.8, 79.2, 1], [17.9, 52.7, 2], [18.2, 35.6, 1], [18.2, 109.2, 1], [18.3, 165.5, 1], [18.4, 58.9, 1], [18.6, 117.9, 1], [18.6, 204.9, 1], [18.8, 165.3, 1], [19.2, 217.7, 1], [20.2, 134.5, 1], [21.3, 39.1, 3], [22.1, 146.2, 1], [23.4, 40.8, 4], [26.2, 36.9, 4], [26.8, 41.4, 4], [33.6, 58.3, 4], [34.5, 56.1, 4], [93.3, 138.1, 2], [95.8, 138.1, 2], [98.5, 139.7, 2], [143.2, 72.4, 1], [146.4, 72.9, 1], [306.1, 436.0, 16], [424.1, 601.9, 4], [556.7, 794.5, 4]], "BEB_cross_section_Å²": {"8 eV": 0.0528, "10 eV": 0.214, "12 eV": 0.969, "15 eV": 2.95, "20 eV": 8.51, "30 eV": 17.6, "50 eV": 26.4, "70 eV": 29.1, "100 eV": 29.3, "200 eV": 24.6, "500 eV": 15.3, "1000 eV": 9.47}, "its_peak": {"eV": 86, "Å²": 29.5}, "BEB_rate_coefficient_for_Maxwellian_electrons_m³_per_s": {"kT = 2 eV": {"value": 6e-16, "with_the_methods'_highest_and_lowest_ionisation_energies": [6e-16, 7.7e-16]}, "kT = 3 eV": {"value": 4.7e-15, "with_the_methods'_highest_and_lowest_ionisation_energies": [4.7e-15, 5.2e-15]}, "kT = 5 eV": {"value": 3.1e-14, "with_the_methods'_highest_and_lowest_ionisation_energies": [3.1e-14, 3.3e-14]}, "kT = 10 eV": {"value": 1.8e-13, "with_the_methods'_highest_and_lowest_ionisation_energies": [1.8e-13, 1.8e-13]}}, "on_G₀W₀'s_levels": {"G₀W₀_levels_[binding_eV,kinetic_eV,electrons,make-up]": [[7.5, 122.1, 1, "40% O 2p, 26% N 2p"], [8.0, 91.4, 1, "73% O 2p"], [8.2, 84.5, 1, "75% O 2p"], [8.7, 57.6, 3, "77% O 2p"], [9.1, 58.9, 1, "75% O 2p"], [9.3, 87.2, 1, "49% O 2p"], [9.8, 45.3, 1, "63% N 2p, 21% H 1s"], [9.8, 82.0, 1, "31% O 2p"], [10.0, 145.2, 1, "46% Cu 3d, 21% N 2p"], [10.2, 45.7, 1, "60% N 2p, 22% H 1s"], [10.5, 253.3, 1, "93% Cu 3d"], [10.8, 171.5, 1, "61% Cu 3d"], [11.0, 204.7, 2, "70% Cu 3d"], [11.2, 207.3, 1, "73% Cu 3d"], [11.3, 228.0, 1, "81% Cu 3d"], [11.7, 172.8, 2, "58% Cu 3d, 24% C 2p"], [12.4, 47.1, 1, "41% C 2p, 23% O 2p"], [12.4, 65.7, 1, "37% C 2p, 21% O 2p"], [12.4, 74.4, 1, "41% C 2p, 30% H 1s"], [12.5, 41.9, 1, "49% C 2p, 33% H 1s"], [12.7, 62.6, 2, "41% C 2p, 23% H 1s"], [12.7, 110.8, 2, "32% Cu 3d, 28% C 2p"], [12.9, 48.9, 2, "42% C 2p, 22% O 2p"], [13.1, 55.7, 1, "41% O 2p, 38% C 2p"], [13.2, 63.5, 1, "36% C 2p, 27% O 2p"], [13.4, 32.0, 1, "55% C 2p, 37% H 1s"], [13.4, 38.0, 3, "52% C 2p, 33% H 1s"], [13.8, 75.9, 1, "45% C 2p, 25% H 1s"], [14.1, 31.4, 4, "57% C 2p, 34% H 1s"], [14.1, 110.4, 1, "33% C 2p, 32% Cu 3d"], [14.3, 38.9, 2, "55% C 2p, 24% H 1s"], [14.4, 35.4, 1, "56% C 2p, 26% H 1s"], [14.7, 34.5, 2, "54% C 2p, 28% H 1s"], [14.9, 40.4, 1, "52% C 2p, 22% H 1s"], [14.9, 51.3, 1, "47% C 2p, 20% H 1s"], [15.8, 36.7, 3, "47% C 2p, 20% H 1s"], [15.9, 43.9, 1, "44% C 2p"], [16.6, 28.5, 2, "50% C 2p, 21% N 2p"], [16.6, 32.1, 5, "50% C 2p, 21% H 1s"], [16.7, 37.9, 1, "43% C 2p, 28% N 2p"], [19.0, 40.4, 3, "28% H 1s, 26% C 2p"], [19.0, 46.4, 1, "28% H 1s, 24% C 2p"], [20.7, 41.5, 4, "30% C 2s, 29% H 1s"], [23.2, 38.0, 4, "46% C 2s, 30% H 1s"], [23.4, 42.8, 4, "45% C 2s, 20% H 1s"], [28.3, 64.9, 4, "48% O 2s"], [29.2, 49.9, 4, "32% N 2s, 26% C 2s"], [79.9, 137.5, 4, "100% Cu 3p", "DFT's"], [81.4, 138.3, 2, "100% Cu 3p", "DFT's"], [124.3, 72.2, 2, "99% Cu 3s", "DFT's"], [280.1, 435.5, 16, "99% C 1s", "DFT's"], [393.2, 601.4, 4, "100% N 1s", "DFT's"], [520.7, 793.9, 4, "100% O 1s", "DFT's"]], "BEB_cross_section_Å²": {"8 eV": 0.0258, "10 eV": 0.655, "12 eV": 1.93, "15 eV": 4.94, "20 eV": 11.8, "30 eV": 22.5, "50 eV": 32.2, "70 eV": 34.9, "100 eV": 34.9, "200 eV": 29.1, "500 eV": 18.0, "1000 eV": 11.2}, "its_peak": {"eV": 83, "Å²": 35.2}, "BEB_rate_coefficient_for_Maxwellian_electrons_m³_per_s": {"kT = 2 eV": 1.1e-15, "kT = 3 eV": 7.5e-15, "kT = 5 eV": 4.5e-14, "kT = 10 eV": 2.3e-13}, "agreement": "Its first level, at 7.46 eV, is 3% above ωB97M-V's vertical ionisation energy. Its peak is 20% above that on Hartree–Fock's levels, and its rate at kT = 3 eV is 60% above theirs."}, "in_ωB97M-V": {"dipole_moment_D": 0.09, "mean_polarisability_Å³": 22.0}, "atoms_in_ωB97X-D3(BJ)_Å": "Cu 0.000 0.000 0.000; O 1.795 0.179 0.522; C 2.587 0.738 -0.473; C 2.076 0.319 -1.854; N 0.612 0.510 -1.904; C -0.035 -0.307 -2.934; C 0.235 1.920 -2.066; H 3.643 0.407 -0.386; H 2.615 1.850 -0.413; H 2.263 -0.757 -1.985; H 2.573 0.861 -2.683; H 0.232 -1.363 -2.784; H -1.123 -0.207 -2.830; H 0.285 0.003 -3.947; H 0.699 2.525 -1.275; H -0.857 2.002 -1.979; H 0.563 2.308 -3.049; O -1.810 -0.066 -0.496; C -2.659 -0.179 0.598; C -1.988 -0.995 1.706; N -0.613 -0.493 1.908; C 0.267 -1.482 2.537; C -0.581 0.767 2.662; H -2.957 0.816 1.002; H -3.606 -0.688 0.326; H -1.902 -2.039 1.368; H -2.556 -0.983 2.657; H 1.291 -1.086 2.542; H 0.256 -2.408 1.946; H -0.063 -1.709 3.568; H -0.937 0.618 3.698; H 0.453 1.140 2.674; H -1.221 1.513 2.171", "notes_on_the_results": {"doubts": ["ωB97M-V lies 0.34 eV outside the other functionals' range for the vertical ionisation energy, so the main value is unsure. In smaller compounds of transition metals where it did so, CCSD(T) usually lay towards the others."]}, "run_times": ["ωB97X-D3(BJ) relaxations of a neutral species, with its vibrations, and its single points in four functionals and with spin–orbit coupling, and its ions at that structure, its Hartree–Fock orbitals and its dipole in small fields, in PySCF (33 atoms): 6,271 s on 16 vCPUs (AMD EPYC).", "ωB97X-D3(BJ) single points of a neutral and its cation, with the neutral's Hartree–Fock orbitals and G0W0 levels, in PySCF (33 atoms): 1,548 s on 16 vCPUs (Intel Xeon)."]}